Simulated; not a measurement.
{"formula": "Fr2RbScI6", "space_group": "Fm-3m", "property": "spin–orbit splittings at the band edges", "method": {"name": "r²SCAN with spin–orbit coupling", "program": "dft", "known_error": "In our tests on 11 semiconductors with no atom heavier than tellurium, r²SCAN's split-off energies were typically 5% under the measured ones (in Carrier and Wei, arXiv:cond-mat/0403409), while its gaps are usually too narrow, and its spin splittings have had only one test against measurement (Sakano et al., arXiv:1205.3005)."}, "notes": ["The bands, and so the gap, were made self-consistent with spin–orbit coupling, with no atom moved.", "The crystal has an inversion, which with time reversal keeps every level twofold, so no band's spins are split.", "The remaining notes are on the crystal's structure and ground state.", "Nearly all the compounds of Fr from which the hull is built are copies of like elements' compounds, so a missing competing phase is likelier than usual.", "The gap of a halide in r²SCAN+rVV10 is typically 25 to 35% too narrow, by our tests.", "With spin–orbit coupling a gap in r²SCAN+rVV10 is usually too narrow, so it needn't be nearer the real one than the gap without."], "structure": {"cell": {"a": 12.487}, "sites": [["Fr", "8c", 0.25, 0.25, 0.25], ["Rb", "4a", 0, 0, 0], ["Sc", "4b", 0.5, 0.5, 0.5], ["I", "24e", 0.2705, 0, 0]], "relaxed_in": "r²SCAN+rVV10", "starting_structure": "a guess, made by putting other elements into another crystal's structure, with its cell estimated from like compounds, by learned potentials and a fit to DFT's volumes"}, "values": {"r²SCAN_gap_without_the_coupling_eV": 2.79, "r²SCAN_gap_with_the_coupling_eV": 2.6, "valence_top_at": "Γ", "conduction_bottom_at": "X", "valence_spin_splitting_meV": 0, "valence_spin_splitting_coefficient_α_eV_Å": 0, "conduction_spin_splitting_meV": 0, "conduction_spin_splitting_coefficient_α_eV_Å": 0}, "ground_state": {"method": "r²SCAN+rVV10", "program": "dft", "energy_above_hull_meV_per_atom": 50, "magnetic_order": "none"}, "notes_on_the_results": {"notes": ["Without the coupling, the valence edge at Γ is a threefold level. With it, the second pair of levels there lies under 1 meV lower than the first, and the third 126 meV lower. The closest fit to one threefold level has a split-off energy of 126 meV. That doesn't count as a value, since without the coupling another level lies only 269 meV beyond it, and may be among those pairs.", "Without the coupling, the conduction edge at X has three levels within 292 meV. With it, the second pair of levels there lies 271 meV higher than the first, and the third 321 meV higher. The closest fit to one threefold level has a split-off energy of 70 meV. That doesn't count as a value, since unrelated levels can fit an energy so far under their spread by chance."]}, "run_times": {"this_property": ["r²SCAN single point, 2 runs (10 atoms): 8 s (3×3×3 k-mesh) and 13 s (5×5×5 k-mesh) on 4 vCPUs (Intel Xeon).", "r²SCAN single point with band energies, 2 runs (10 atoms, 3×3×3 k-mesh): 18 s (bands at 11 k-points) and 24 s (bands at 22 k-points) on 4 vCPUs (Intel Xeon).", "r²SCAN+SOC single point with band energies (10 atoms, 3×3×3 k-mesh, with a search for the band edges over many further k-points): 2.3 min on 16 vCPUs (Intel Xeon).", "Together these used 42 vCPU-minutes."]}}